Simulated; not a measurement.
{"formula": "Ca2IrZn2", "space_group": "C2/m", "property": "orbital make-up of the electronic states", "method": {"name": "r²SCAN, with Löwdin's projections of the states", "program": "our DFT code", "known_error": "In our tests on 61 crystals, our DFT code and VASP agreed within 0.05 eV on a centre and 1 point on a share nine times in ten, but another choice of orbitals often changes a share by 10 to 60% of itself, and typically moves a centre by 0.1 eV, or by 0.3 for an early metal's d and 0.7 for a metal's p."}, "notes": ["Our DFT code projects the states on free atoms' orbitals, made orthogonal by Löwdin's method, and our own script averages over energy, so counts and shares are approximate.", "A shell's centre is the mean energy of the middle 80% of its filled states, over all its element's atoms, and its marks are the means around their 10% and 90% points. Its count includes its share of the bonds, so a formally empty shell has one too.", "In our tests against measurement (in arXiv:1505.05245 and arXiv:2007.11150), r²SCAN put the d states of Zn and Cd 1.6 to 3.2 eV too high.", "Energies are from the Fermi level, and states are counted down to −12 eV, or −17 for Zn 3d. A shell may have gaps between its marks, so its centre is a mean and needn't be a level. Weight in a distant band can pull a mark far out, and the centre too.", "Densities of states are of both spins, and are converged to about 5%, except beside narrow peaks and in dips. Those at the Fermi level are averaged over about 0.1 eV, so beside a steep edge they take in its tail.", "The empty d shell of Ca is projected on for the shares, and not for the counts.", "The d shell of Ca is wide enough to take in part of the neighbours' states, so its weight at the Fermi level can be too high.", "These states are calculated without spin–orbit coupling, which would split Ir 5d."], "caution": "Some of these results are doubtful; see the notes after them.", "values": {"filled_shells": {"Ir 5d": {"electrons_per_atom": 8.8, "centre_eV": -2.16, "lower_mark_eV": -3.8, "upper_mark_eV": -1.2}, "Zn 3d": {"electrons_per_atom": 10.0, "centre_eV": -7.28, "lower_mark_eV": -7.6, "upper_mark_eV": -7.0}}, "states_at_the_fermi_level_per_eV_per_atom": 0.43, "mean_states_per_eV_per_atom_in_ranges_from_the_fermi_level": {"−1.5 to 0 eV": 0.49, "−0.3 to 0 eV": 0.38, "0 to 0.3 eV": 0.45, "0 to 1.5 eV": 0.58}, "shares_at_the_fermi_level_percent": {"Ca 3d": 33, "Ir 5d": 17, "Zn 3d": 1, "the rest": 49}, "states_at_the_fermi_level_per_eV_per_atom_of_its_element": {"Ca 3d": 0.36, "Ir 5d": 0.36, "Zn 3d": 0.008}}, "structure": {"cell": {"a": 10.587, "b": 4.181, "c": 11, "beta": 113.23}, "sites": [["Ca", "4i", -0.0002, 0, 0.3376], ["Ca", "4i", 0.204, 0, 0.1311], ["Ir", "4i", 0.2999, 0, 0.6754], ["Zn", "4i", 0.3179, 0, 0.4473], ["Zn", "4i", 0.4945, 0, 0.1132]], "relaxed_in": "r²SCAN", "starting_structure": "a calculated one from the Alexandria database"}, "ground_state": {"method": "r²SCAN", "program": "our DFT code", "energy_above_hull_meV_per_atom": 32, "magnetic_order": "none"}, "notes_on_the_results": {"notes": ["Within 1.5 eV of the Fermi level the density of states, per eV and atom and averaged over about 0.1 eV, is highest (0.87) at −1.45 eV. Within 1.5 eV of the Fermi level it is lowest (0.35) at −0.65 eV.", "The rest of the states lies in shells that aren't named, such as most elements' outer s, or in no orbital, as between the atoms. At the Fermi level it is so large that the named shells are a poor description. Most metals' empty p shells aren't projected on, so their neighbours' counts and shares take in part of that weight.", "The remaining notes are on the crystal's structure and ground state.", "The crystal lies 32 meV per atom above another structure of this formula, one from our own calculations in space group Imm2."]}, "run_times": {"this_property": ["Our DFT code, r²SCAN single point with density of states, 2 runs (10 atoms, 9×9×9 k-mesh, 17×17×17 k-mesh for the density of states): 2.0 min each on 16 vCPUs (AMD EPYC).", "Of these, the runs added for the analysis of the shells (methods run: r²SCAN) used 31 vCPU-minutes.", "Of these, the runs added for the analysis of the Fermi level (methods run: r²SCAN) used 32 vCPU-minutes.", "A calculation may also rest on runs that weren't added for it."]}}